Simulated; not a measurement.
{"series": "Ions by the loss of O from RuOₙF, in the gas", "what_changes": "the number of O ligands, n", "about": "These values are gathered from the members' own records, and the series may have further members that aren't given here. A pair of members is compared in the methods that have both. The methods disagree on it if two put it in opposite orders, each by more than any stated margin, and it's otherwise too close to tell if one is within that margin. Signs are counted likewise. A percentage is null where the mean size is within the margin. Agreement between methods doesn't show that they're right.", "quantities": [{"quantity": "the threshold at 0 K of dissociative attachment, with the electron on what is lost, in eV", "methods_and_checks": ["A threshold is the least energy that an electron has to bring for the parts at rest, with no barrier or resonance calculated, and a negative one means that the step gives out energy. Single points in PySCF, in a triple-zeta basis with diffuse functions (quadruple zeta for CCSD(T)), on ωB97X-D3(BJ) structures, with a shared spin–orbit shift and, unless the value is vertical, zero-point energy. A member may never have been made. Each ion has the lowest form that any start reached. Other isomers weren't searched for, and may lie lower. Thresholds of attachment aren't checked against measurements."], "members": [{"member": "e⁻ + RuOF → RuF + O⁻", "note": "The methods disagree on the spin of RuOF: the quartet is lower in r²SCAN-D4, by up to 0.03 eV. The relaxed RuOF is taken as the doublet in every method. ωB97M-V is 0.59 eV from CCSD(T) for this value, so the main value is unsure. Its own record has more doubts.", "ωB97M-V": 3.43, "PBE0-D3(BJ)": 3.52, "r²SCAN-D4": 3.87, "B2GP-PLYP-D3(BJ)": 3.98, "CCSD(T)": 4.02}, {"member": "e⁻ + RuO2F → RuOF + O⁻", "note": "The methods disagree on the spin of RuOF: the quartet is lower in r²SCAN-D4, by up to 0.03 eV. The relaxed RuOF is taken as the doublet in every method. ωB97M-V is 0.61 eV from CCSD(T) for this value, so the main value is unsure. Its own record has more doubts.", "ωB97M-V": 2.82, "PBE0-D3(BJ)": 3.24, "r²SCAN-D4": 3.87, "B2GP-PLYP-D3(BJ)": 3.7, "CCSD(T)": 3.43}, {"member": "e⁻ + RuO3F → RuO2F + O⁻", "note": "ωB97M-V is 0.43 eV from CCSD(T) for this value, so the main value is unsure.", "ωB97M-V": 1.39, "PBE0-D3(BJ)": 1.83, "r²SCAN-D4": 2.37, "B2GP-PLYP-D3(BJ)": 1.67, "CCSD(T)": 1.82}], "agreement": {"margin": 0.05, "all methods": {"on_each_member's_sign": {"agree": 3, "disagree": 0}, "on_each_pair's_order": {"agree": 2, "disagree": 0, "too_close_to_tell": 1}}, "PBE0-D3(BJ) against ωB97M-V": {"on_each_member's_sign": {"agree": 3, "disagree": 0}, "on_each_pair's_order": {"agree": 3, "disagree": 0}, "mean_difference": 0.317, "mean_absolute_difference_as_percent_of_the_mean_size": 12.4, "mean_absolute_difference_in_changes_between_members_as_percent_of_their_mean_size": 17.2}, "r²SCAN-D4 against ωB97M-V": {"on_each_member's_sign": {"agree": 3, "disagree": 0}, "on_each_pair's_order": {"agree": 2, "disagree": 0, "too_close_to_tell": 1}, "mean_difference": 0.823, "mean_absolute_difference_as_percent_of_the_mean_size": 32.3, "mean_absolute_difference_in_changes_between_members_as_percent_of_their_mean_size": 29.9}, "B2GP-PLYP-D3(BJ) against ωB97M-V": {"on_each_member's_sign": {"agree": 3, "disagree": 0}, "on_each_pair's_order": {"agree": 3, "disagree": 0}, "mean_difference": 0.57, "mean_absolute_difference_as_percent_of_the_mean_size": 22.4, "mean_absolute_difference_in_changes_between_members_as_percent_of_their_mean_size": 29.4}, "CCSD(T) against ωB97M-V": {"on_each_member's_sign": {"agree": 3, "disagree": 0}, "on_each_pair's_order": {"agree": 3, "disagree": 0}, "mean_difference": 0.543, "mean_absolute_difference_as_percent_of_the_mean_size": 21.3, "mean_absolute_difference_in_changes_between_members_as_percent_of_their_mean_size": 8.8}}}, {"quantity": "the threshold at 0 K of dissociative ionisation, in eV", "methods_and_checks": ["A threshold is the least energy that an electron has to bring for the parts at rest, with no barrier or resonance calculated, and a negative one means that the step gives out energy. Single points in PySCF, in a triple-zeta basis with diffuse functions (quadruple zeta for CCSD(T)), on ωB97X-D3(BJ) structures, with a shared spin–orbit shift and, unless the value is vertical, zero-point energy. A member may never have been made. Each ion has the lowest form that any start reached. Other isomers weren't searched for, and may lie lower. The check that follows covers only the members that are marked as within it. On 16 measured thresholds of dissociative ionisation (of halomethanes, three hydrides and three carbonyls), ωB97M-V is off by a mean of 0.25 eV (2.1%), which passes the limit of 3% that was set beforehand, as do its trends."], "members": [{"member": "e⁻ + RuOF → RuF⁺ + O + 2 e⁻", "note": "The methods disagree on the spin of RuOF: the quartet is lower in r²SCAN-D4, by up to 0.03 eV. The relaxed RuOF is taken as the doublet in every method. CCSD(T) is unsure, since its triples move it by 0.99 eV for this value. Its own record has more doubts.", "ωB97M-V": 13.21, "PBE0-D3(BJ)": 13.1, "r²SCAN-D4": 13.52, "B2GP-PLYP-D3(BJ)": 13.56, "CCSD(T)": 13.55}, {"member": "e⁻ + RuO2F → RuOF⁺ + O + 2 e⁻", "note": "ωB97M-V is 0.53 eV from CCSD(T) for this value, so the main value is unsure. CCSD(T) is unsure, since its triples move it by 0.75 eV for this value.", "ωB97M-V": 13.41, "PBE0-D3(BJ)": 13.77, "r²SCAN-D4": 14.57, "B2GP-PLYP-D3(BJ)": 14.01, "CCSD(T)": 13.95}, {"member": "e⁻ + RuO3F → RuO2F⁺ + O + 2 e⁻", "note": "ωB97M-V is 0.41 eV from CCSD(T) for this value, so the main value is unsure. CCSD(T) is unsure, since its triples move it by 0.81 eV for this value. Its own record has more doubts.", "ωB97M-V": 13.84, "PBE0-D3(BJ)": 14.0, "r²SCAN-D4": 14.44, "B2GP-PLYP-D3(BJ)": 15.05, "CCSD(T)": 14.25}], "agreement": {"margin": 0.05, "all methods": {"on_each_member's_sign": {"agree": 3, "disagree": 0}, "on_each_pair's_order": {"agree": 2, "disagree": 1}}, "PBE0-D3(BJ) against ωB97M-V": {"on_each_member's_sign": {"agree": 3, "disagree": 0}, "on_each_pair's_order": {"agree": 3, "disagree": 0}, "mean_difference": 0.137, "mean_absolute_difference_as_percent_of_the_mean_size": 1.6, "mean_absolute_difference_in_changes_between_members_as_percent_of_their_mean_size": 74.6}, "r²SCAN-D4 against ωB97M-V": {"on_each_member's_sign": {"agree": 3, "disagree": 0}, "on_each_pair's_order": {"agree": 2, "disagree": 1}, "mean_difference": 0.69, "mean_absolute_difference_as_percent_of_the_mean_size": 5.1, "mean_absolute_difference_in_changes_between_members_as_percent_of_their_mean_size": 134.9}, "B2GP-PLYP-D3(BJ) against ωB97M-V": {"on_each_member's_sign": {"agree": 3, "disagree": 0}, "on_each_pair's_order": {"agree": 3, "disagree": 0}, "mean_difference": 0.72, "mean_absolute_difference_as_percent_of_the_mean_size": 5.3, "mean_absolute_difference_in_changes_between_members_as_percent_of_their_mean_size": 136.5}, "CCSD(T) against ωB97M-V": {"on_each_member's_sign": {"agree": 3, "disagree": 0}, "on_each_pair's_order": {"agree": 3, "disagree": 0}, "mean_difference": 0.43, "mean_absolute_difference_as_percent_of_the_mean_size": 3.2, "mean_absolute_difference_in_changes_between_members_as_percent_of_their_mean_size": 31.7}}}, {"quantity": "the threshold at 0 K of dissociative attachment, with the electron on what remains, in eV", "methods_and_checks": ["A threshold is the least energy that an electron has to bring for the parts at rest, with no barrier or resonance calculated, and a negative one means that the step gives out energy. Single points in PySCF, in a triple-zeta basis with diffuse functions (quadruple zeta for CCSD(T)), on ωB97X-D3(BJ) structures, with a shared spin–orbit shift and, unless the value is vertical, zero-point energy. A member may never have been made. Each ion has the lowest form that any start reached. Other isomers weren't searched for, and may lie lower. Thresholds of attachment aren't checked against measurements."], "members": [{"member": "e⁻ + RuOF → RuF⁻ + O", "note": "The methods disagree on the spin of RuOF: the quartet is lower in r²SCAN-D4, by up to 0.03 eV. The relaxed RuOF is taken as the doublet in every method. CCSD(T) is unsure, since its triples move it by 0.86 eV for this value. Its own record has more doubts.", "ωB97M-V": 3.77, "PBE0-D3(BJ)": 3.64, "r²SCAN-D4": 3.91, "B2GP-PLYP-D3(BJ)": 4.03, "CCSD(T)": 3.85}, {"member": "e⁻ + RuO2F → RuOF⁻ + O", "note": "The methods disagree on the spin of RuOF⁻: in CCSD(T) the singlet, at the neutral's structure, is 0.15 eV below the relaxed quintet that is given, in electronic energy. The methods disagree on the spin of RuOF⁻: the singlet is lower in ωB97M-V, by up to 0.02 eV. The relaxed RuOF⁻ is taken as the quintet in every method. ωB97M-V is 0.57 eV from CCSD(T) for this value, so the main value is unsure. Its own record has more doubts.", "ωB97M-V": 2.36, "PBE0-D3(BJ)": 2.47, "r²SCAN-D4": 3.21, "B2GP-PLYP-D3(BJ)": 3.19, "CCSD(T)": 2.93}, {"member": "e⁻ + RuO3F → RuO2F⁻ + O", "note": "ωB97M-V is 0.50 eV from CCSD(T) for this value, so the main value is unsure. CCSD(T) is unsure, since its triples move it by 0.84 eV for this value.", "ωB97M-V": -0.35, "PBE0-D3(BJ)": 0.2, "r²SCAN-D4": 1.1, "B2GP-PLYP-D3(BJ)": 0.14, "CCSD(T)": 0.15}], "agreement": {"margin": 0.05, "all methods": {"on_each_member's_sign": {"agree": 2, "disagree": 1}, "on_each_pair's_order": {"agree": 3, "disagree": 0}}, "PBE0-D3(BJ) against ωB97M-V": {"on_each_member's_sign": {"agree": 2, "disagree": 1}, "on_each_pair's_order": {"agree": 3, "disagree": 0}, "mean_difference": 0.177, "mean_absolute_difference_as_percent_of_the_mean_size": 12.2, "mean_absolute_difference_in_changes_between_members_as_percent_of_their_mean_size": 16.5}, "r²SCAN-D4 against ωB97M-V": {"on_each_member's_sign": {"agree": 2, "disagree": 1}, "on_each_pair's_order": {"agree": 3, "disagree": 0}, "mean_difference": 0.813, "mean_absolute_difference_as_percent_of_the_mean_size": 37.7, "mean_absolute_difference_in_changes_between_members_as_percent_of_their_mean_size": 31.8}, "B2GP-PLYP-D3(BJ) against ωB97M-V": {"on_each_member's_sign": {"agree": 2, "disagree": 1}, "on_each_pair's_order": {"agree": 3, "disagree": 0}, "mean_difference": 0.527, "mean_absolute_difference_as_percent_of_the_mean_size": 24.4, "mean_absolute_difference_in_changes_between_members_as_percent_of_their_mean_size": 13.8}, "CCSD(T) against ωB97M-V": {"on_each_member's_sign": {"agree": 2, "disagree": 1}, "on_each_pair's_order": {"agree": 3, "disagree": 0}, "mean_difference": 0.383, "mean_absolute_difference_as_percent_of_the_mean_size": 17.7, "mean_absolute_difference_in_changes_between_members_as_percent_of_their_mean_size": 11.9}}}]}